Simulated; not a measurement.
{"reaction": "BiCl2(NEtMe) → BiCl2 + NEtMe", "what": "Loss of NEtMe from dichloro(ethylmethylamido)bismuth as a radical, in the gas", "ligands": {"NEtMe": "ethylmethylamido"}, "about": "Each species is calculated as one uncharged molecule in vacuum, in its lowest form found, whatever its form in a real solid, liquid or vapour. Molecules are chosen to fill series, and some have never been made.", "series": ["Loss of NEtMe from MCl2(NEtMe) as a radical, in the gas", "Loss of X from BiCl2X as a radical, in the gas", "Loss of NEtMe from Bi(NEtMe)Z2 as a radical, in the gas"], "method": {"program": "The DFT code, in Gaussian basis sets, with all electrons and scalar relativity (X2C).", "structures": "Shapes, conformers and spins were searched with the learned potential OrbMol-v2. The lowest few of each spin were then relaxed in PBE0-D3(BJ), which also gave the harmonic vibrations. That used x2c-TZVPPall on C and H, and the energies' basis on other atoms.", "energies": "Single points on those structures, each with a search for lower electronic states, in x2c-TZVPPall (quadruple zeta from K on) with added diffuse functions, and with no counterpoise correction. Open shells are unrestricted, and so is a singlet where that lowers it. Each species has the spin that is lowest in ωB97M-V, which is the main method. ωB97M(2) is a double hybrid.", "CCSD(T)": "On restricted Hartree–Fock orbitals, in x2c-TZVPPall, plus MP2's change on going to x2c-QZVPPall with added diffuse functions. Hf to Hg instead have cc-pwCVTZ-PP and cc-pwCVQZ-PP, with core potentials. The valence is correlated, with any shells just under it, and the rest is frozen. It isn't extrapolated to a complete basis.", "thermal_terms": "An ideal gas at 1 bar, of rigid rotors with PBE0-D3(BJ)'s unscaled harmonic vibrations. The entropy of modes under about 100 cm⁻¹ is damped by Grimme's formula. Only one conformer counts, so entropies and free energies of floppy molecules are rough. All the methods share these terms, and the spin–orbit shift.", "charges_and_bond_orders": "Intrinsic charges and spin populations come from the DFT code's own form of intrinsic atomic orbitals, and bond orders are Wiberg–Mayer indices in similar orbitals.", "spin_orbit_coupling": "Its shift is that of self-consistent two-component PBE0, in a triple-zeta basis with spin–orbit core potentials on heavy atoms. A light degenerate radical has its first-order lowering instead, and a free F, Cl or Br atom has its hydride's shift plus that lowering (an atom's from the DFT code's built-in PBE atom)."}, "check_against_measurements": "This reaction counts as unchecked, as the check had too few cases like it. On 36 measured main-group bond enthalpies (nearly all to H, halogens or alkyls, and none of them to Ga or In), ωB97M-V is off by a mean of 10 kJ/mol (3.1%), and passes the marks that were set beforehand.", "check_of_the_search": "Of 139 random reactions that were searched again, with 2.5 times the effort and other random starts, 0 of 263 species and 2 of 32 saddles came out over 4 kJ/mol lower. The largest fall in a barrier was 41 kJ/mol (13%). The reaction enthalpies moved by a mean of 0.1 kJ/mol (0.04%). That leaves out 1 whose repeat hadn't ended.", "products_less_reactants": {"enthalpy_at_298_K_kJ_per_mol": {"ωB97M-V": 181.5, "PBE0-D3(BJ)": 178.7, "r²SCAN-D4": 170.0, "ωB97M(2)": 196.8, "CCSD(T)": 196.1}, "agreement": "The 5 values agree on its sign. They span 27 kJ/mol, or 15% of ωB97M-V's.", "its_parts_kJ_per_mol": {"ωB97M-V electronic energy": 210.6, "spin–orbit shift": -18.3, "PBE0-D3(BJ) zero-point energy": -11.8, "heating to 298 K": 1.0}, "PBE0-D3(BJ)_entropy_at_298_K_J_per_mol_K": 189, "ωB97M-V_Gibbs_energy_at_1_bar_kJ_per_mol": {"298 K": 125, "500 K": 86, "700 K": 47}, "D3(BJ)_dispersion's_part_of_PBE0's_value_kJ_per_mol": 19.6}, "the_broken_bond_in_PBE0-D3(BJ)": {"ligand": "NEtMe", "distances_Å": {"Bi–N": 2.11}, "bond_order": 0.9, "relaxed_force_constant_N_per_m": 226, "ligand's_intrinsic_charge_e": -0.28, "ligand's_Bader_charge_e": -0.4, "electronic_energy_to_part_the_unrelaxed_fragments_kJ_per_mol": 212, "their_relaxation_afterwards_kJ_per_mol": {"the rest": -1, "the ligand": -4}}, "ceilings_on_the_rate": {"method": "A rough ceiling, as no path was searched: the equilibrium constant, times the rate at which the two products would rejoin if every collision of hard spheres 5 Å across did so, and at most kT/h. A barrier to rejoining, a change of spin or the need to line up makes the real rate lower, perhaps by powers of ten. It's the forward rate alone, in the high-pressure limit, so a small molecule at a reactor's pressure can be far slower, and a surface far faster. The rates aren't checked against measurements, and an error of 10 kJ/mol changes one 8-fold at 300 °C. The methods share their entropies, whose error can be tenfold too, and isn't in the spread.", "200 °C": {"log10_of_the_rate_per_s": {"ωB97M-V": -0.3, "PBE0-D3(BJ)": 0.0, "r²SCAN-D4": 1.0, "ωB97M(2)": -2.0, "CCSD(T)": -1.9}, "spread_across_methods_in_powers_of_ten": 3.0, "in_ωB97M-V": {"set_by": "the products' parting", "ΔH_kJ_per_mol": 180, "log10_of_the_prefactor_of_exp(−ΔH/RT)_per_s": 19.5}}, "300 °C": {"log10_of_the_rate_per_s": {"ωB97M-V": 3.2, "PBE0-D3(BJ)": 3.4, "r²SCAN-D4": 4.2, "ωB97M(2)": 1.8, "CCSD(T)": 1.8}, "spread_across_methods_in_powers_of_ten": 2.4, "in_ωB97M-V": {"set_by": "the products' parting", "ΔH_kJ_per_mol": 178, "log10_of_the_prefactor_of_exp(−ΔH/RT)_per_s": 19.4}}, "400 °C": {"log10_of_the_rate_per_s": {"ωB97M-V": 5.6, "PBE0-D3(BJ)": 5.8, "r²SCAN-D4": 6.5, "ωB97M(2)": 4.4, "CCSD(T)": 4.5}, "spread_across_methods_in_powers_of_ten": 2.1, "in_ωB97M-V": {"set_by": "the products' parting", "ΔH_kJ_per_mol": 177, "log10_of_the_prefactor_of_exp(−ΔH/RT)_per_s": 19.4}}}, "species": [{"species": "BiCl2(NEtMe)", "name": "dichloro(ethylmethylamido)bismuth", "formula": "C3H8BiCl2N", "spin": "singlet", "starts_relaxed": {"by the learned potential": 32, "by DFT, until clearly higher": 3}, "in_PBE0-D3(BJ)": {"bonds_to_the_centre": [{"ligand": "Cl", "count": 1, "distances_Å": {"Bi–Cl": 2.475}, "bond_order": 0.74, "relaxed_force_constant_N_per_m": 159, "ligand's_intrinsic_charge_e": -0.45}, {"ligand": "Cl", "count": 1, "distances_Å": {"Bi–Cl": 2.439}, "bond_order": 0.83, "relaxed_force_constant_N_per_m": 187, "ligand's_intrinsic_charge_e": -0.4}, {"ligand": "NEtMe", "count": 1, "distances_Å": {"Bi–N": 2.11}, "bond_order": 0.9, "relaxed_force_constant_N_per_m": 226, "ligand's_intrinsic_charge_e": -0.28}], "angles_degrees": {"Cl–Bi–Cl": [99], "Cl–Bi–N": [96, 98]}, "centre's_charge_e": {"intrinsic": 1.13, "Bader": 1.53}, "dipole_moment_D": 4.02, "highest_filled_level_eV": -6.75, "orbital_gap_eV": 5.07, "zero_point_energy_kJ_per_mol": 294.2, "entropy_at_298_K_J_per_mol_K": 444, "strongest_harmonic_infrared_bands_[cm⁻¹,km/mol]": [[300, 67], [1184, 37], [2975, 45], [2989, 70], [3027, 42]], "atoms_Å": "Bi 0.000 0.000 0.000; Cl -0.386 -2.141 1.182; Cl -2.324 0.621 -0.407; C 2.711 -1.160 -1.198; C 1.534 -1.639 -2.024; N 0.370 -0.776 -1.927; C -0.724 -1.265 -2.738; H 3.593 -1.764 -1.412; H 2.531 -1.264 -0.122; H 2.954 -0.118 -1.421; H 1.828 -1.676 -3.081; H 1.284 -2.672 -1.735; H -1.586 -0.604 -2.666; H -0.406 -1.294 -3.786; H -1.041 -2.278 -2.454"}}, {"species": "BiCl2", "name": "bismuth dichloride", "formula": "BiCl2", "spin": "doublet", "⟨S²⟩_in_ωB97M-V": 0.753, "starts_relaxed": {"by the learned potential": 8, "by DFT, until clearly higher": 3}, "in_PBE0-D3(BJ)": {"bonds_to_the_centre": [{"ligand": "Cl", "count": 2, "distances_Å": {"Bi–Cl": 2.427}, "bond_order": 0.91, "relaxed_force_constant_N_per_m": 201, "ligand's_intrinsic_charge_e": -0.38}], "angles_degrees": {"Cl–Bi–Cl": [99]}, "centre's_charge_e": {"intrinsic": 0.76, "Bader": 1.06}, "centre's_intrinsic_spin_population": 0.92, "dipole_moment_D": 3.56, "highest_filled_level_eV": -6.25, "orbital_gap_eV": 2.89, "zero_point_energy_kJ_per_mol": 4.7, "entropy_at_298_K_J_per_mol_K": 319, "strongest_harmonic_infrared_bands_[cm⁻¹,km/mol]": [[106, 2], [327, 71], [347, 27]], "atoms_Å": "Bi 0.000 0.000 0.000; Cl 1.203 -1.969 0.754; Cl -2.207 -0.580 0.827"}}, {"species": "NEtMe", "name": "ethylmethylaminyl radical", "formula": "C3H8N", "smiles": "CC[N]C", "spin": "doublet", "⟨S²⟩_in_ωB97M-V": 0.754}], "run_times": ["search over shapes, conformers and spins, with the learned potential OrbMol-v2, 3 runs (3 to 15 atoms): 9 to 91 s each on 4 vCPUs (AMD EPYC, Intel Xeon).", "PBE0-D3(BJ) relaxations and vibrations, in the DFT code (15 atoms): 625 s on 8 vCPUs (AMD EPYC).", "single points in four functionals, with PBE0's charges and bond orders, in the DFT code (15 atoms): 180 s on 8 vCPUs (AMD EPYC).", "PBE0-D3(BJ) relaxations and vibrations, in the DFT code, 2 runs (3 to 12 atoms): 32 to 240 s each on 4 vCPUs (AMD EPYC).", "single points in four functionals, with PBE0's charges and bond orders, in the DFT code, 2 runs (3 to 12 atoms): 47 to 51 s each on 4 vCPUs (AMD EPYC).", "PBE0 single points without and with spin–orbit coupling, in the DFT code (15 atoms): 17 s on 8 vCPUs (AMD EPYC).", "CCSD(T) in a triple-zeta basis, and MP2 in a quadruple-zeta one, in the DFT code (15 atoms): 276 s on 16 vCPUs (AMD EPYC).", "PBE0 single points without and with spin–orbit coupling, in the DFT code, 2 runs (3 to 12 atoms): 20 to 33 s each on 4 vCPUs (AMD EPYC).", "CCSD(T) in a triple-zeta basis, and MP2 in a quadruple-zeta one, in the DFT code, 2 runs (3 to 12 atoms): 29 to 94 s each on 8 vCPUs (AMD EPYC).", "PBE0-D3(BJ) single points of the two unrelaxed fragments, in the DFT code (3 atoms): 12 s on 4 vCPUs (AMD EPYC)."]}